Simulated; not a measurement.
{"formula": "Ra3ZnNb2O9", "space_group": "P-3m1", "property": "relaxed structure and formation energy", "method": {"name": "r²SCAN", "program": "dft", "known_error": "On oxides and halides in our tests, it missed measured formation enthalpies by 0.07 eV per atom and volumes by 1% on average."}, "notes": ["A learned potential took the relaxation's first steps, and DFT finished it. No distortion of lower symmetry was looked for, except any that an order of spins or orbitals brings, so the crystal may be unstable against one.", "The values with spin–orbit coupling rest on a further run, with no atom moved. All the others leave it out.", "The hull is built from a list of measured and predicted phases of these elements, in the same method. Most of those were relaxed by a learned potential and then loosely by DFT, which in a few left the potential's cell as it was.", "In our tests the cohesive energies of 22 transition metals missed by 0.4 eV per atom on average, and a compound carries its elements' errors in proportion.", "A label such as Ra1 counts that element's sites, in the structure's order.", "The formation energy is relative to bcc Ra, hcp Zn, bcc Nb and O₂ molecules.", "Our list of phases has no other structure of this formula, so none was compared.", "Nearly all the compounds of Ra from which the hull is built are copies of like elements' compounds, so a missing competing phase is likelier than usual.", "Radium has no stable isotope, so this crystal is radioactive.", "In a wide-gap oxide of Ti, V, Nb, Ta, Mo or W, the gap in r²SCAN is typically 0 to 15% below the measured edge of absorption, by our tests."], "values": {"formation_energy_eV_per_atom": -2.92, "energy_above_hull_meV_per_atom": 0, "cohesive_energy_eV_per_atom": 5.87, "band_gap_eV": 3.36, "gap_is_direct": false, "least_direct_gap_eV": 3.55, "density_g_per_cm3": 8.3, "volume_Å3_per_atom": 14.32, "magnetic_order": "none", "formation_energy_with_spin_orbit_eV_per_atom": -2.919, "band_gap_with_spin_orbit_eV": 3.3, "least_direct_gap_with_spin_orbit_eV": 3.39, "dimensions_of_bonding": 3, "is_polar": false, "nearest_neighbours_Å": {"Nb–O": 1.93, "Zn–O": 2.18, "Ra–O": 2.92}, "neighbours": {"Ra1": "12 O (6 at 2.92 and 6 at 2.93 Å) [RaO₁₂ cuboctahedron]", "Ra2": "12 O (6 at 2.94 and 6 at 2.95 Å) [RaO₁₂ cuboctahedron]", "Zn": "6 O at 2.18 Å [ZnO₆ octahedron]", "Nb": "6 O (3 at 1.93 and 3 at 2.12 Å) [NbO₆ octahedron]", "O1": "2 Nb at 2.12 Å (180° apart) and 4 Ra (2 at 2.93 and 2 at 2.95 Å)", "O2": "1 Nb at 1.93 Å, 1 Zn at 2.18 Å (Nb–O–Zn 177°) and 4 Ra (1 at 2.92, 2 at 2.94 and 1 at 2.95 Å)"}, "shortest_distances_of_other_pairs_Å": {"Ra–Nb": 3.52, "Ra–Zn": 3.59}, "lowest_mixture_of_other_formulas": [{"formula": "Ra3Nb2O8", "space_group": "R-3m", "share_of_atoms": 0.867, "formation_energy_eV_per_atom": -3.097, "structure_is_by_analogy": true}, {"formula": "ZnO", "space_group": "P6_3mc", "share_of_atoms": 0.133, "formation_energy_eV_per_atom": -1.636, "structure_is_from": "the Materials Project"}], "energy_above_that_mixture_meV_per_atom": -18}, "structure": {"cell": {"a": 5.867, "c": 7.205}, "sites": [["Ra", "1a", 0, 0, 0], ["Ra", "2d", "1/3", "2/3", 0.3351], ["Zn", "1b", 0, 0, 0.5], ["Nb", "2d", "1/3", "2/3", 0.8238], ["O", "3e", 0.5, 0, 0], ["O", "6i", 0.1739, 0.8261, 0.6776]], "relaxed_in": "r²SCAN", "before_relaxation": {"source": "a guess, made by putting other elements into another crystal's structure, with its cell estimated from like compounds, by learned potentials and a fit to DFT's volumes", "space_group": "P-3m1", "cell": {"a": 5.875, "c": 7.202}, "sites": [["Ra", "1a", 0, 0, 0], ["Ra", "2d", "1/3", "2/3", 0.3331], ["Zn", "1b", 0, 0, 0.5], ["Nb", "2d", "1/3", "2/3", 0.825], ["O", "3e", 0.5, 0, 0], ["O", "6i", 0.1736, 0.8264, 0.6776]]}}, "notes_on_the_results": {"notes": ["Through its 12 O, Ra1 shares faces with 6 Ra, 2 Zn and 6 Nb, and corners with 12 Ra. Through its 12 O, Ra2 shares faces with 6 Ra, 3 Zn and 5 Nb, and corners with 12 Ra. Through its 6 O, Zn shares faces with 8 Ra, and corners with 6 Nb. Through its 6 O, Nb shares faces with 8 Ra, and corners with 3 Zn and 3 Nb (Nb–O–Nb 180°).", "The relaxed crystal is itself among the listed phases, one built by analogy with a form of Ba₃ZnNb₂O₉.", "No moments survive from a start with parallel spins.", "The band gap is indirect, from A to Γ. The least direct gap lies at Γ."]}, "run_times": {"relaxation_and_ground_state": ["The learned potential PET-MAD, first guess at the structure, which DFT may not use (15 atoms): 12 s on 4 vCPUs (Intel Xeon).", "r²SCAN single point, 3 runs (15 atoms): from 12 s (36 k-points) to 38 s (4×4×4 k-mesh, spin-polarised) on 4 vCPUs (Intel Xeon), summing to 84 s.", "r²SCAN relaxation (15 atoms, 4×4×4 k-mesh, 7 steps): 73 s on 4 vCPUs (Intel Xeon).", "r²SCAN single point with band energies, 2 runs (15 atoms, 4×4×4 k-mesh): 18 s (bands at 8 k-points) and 32 s (bands at 39 k-points) on 4 vCPUs (Intel Xeon).", "r²SCAN+SOC single point with band energies (15 atoms, 36 k-points, bands at 9 k-points): 28 s on 16 vCPUs (Intel Xeon).", "Together these used 22 vCPU-minutes."]}}